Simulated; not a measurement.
{"formula": "BaMnO2Cl", "space_group": "Cmcm", "property": "magnetocrystalline anisotropy and orbital moments", "method": {"name": "r²SCAN with spin–orbit coupling, in the projected form, by second variation", "program": "dft", "known_error": "Our tests hardly cover such a crystal, and so don't give its error. r²SCAN has no unique form for spins that can tilt. On 60 random magnets with small cells, in the DFT code but with older PAW data and coarser k-meshes, the spin–orbit part in its multicollinear form, which we trust less, differed from the projected form's by a median of 21%, and had the other sign for 6. In the projected form, second variation came within 10% of self-consistent runs for 56 of the 58 of those that had both."}, "notes": ["These values belong to the calculated collinear order, which may well not be the real one, and another order would have others.", "Spin–orbit coupling is added to the collinear state by second variation. In r²SCAN the spin moments within atomic spheres are Mn ±3.13 μB. This calculation leaves out the U, so its moments and gap differ from the ground state's. Without spin–orbit coupling, and on a rough k-mesh, the gap is about 3.0 eV.", "None of the insulators with first-row d³ or high-spin d⁵ ions that we set against measurement had a measured anisotropy over 0.3 meV per magnetic atom. Where the calculated one was larger, PBE and r²SCAN have differed by as much as a factor of two or three.", "The anisotropy is for 0 K, and includes the dipolar energy. We haven't tested the orbital moments against measurements.", "The remaining notes are on the crystal's structure and ground state.", "In our tests on oxides, the gap in r²SCAN with a U missed measured ones by 0.5 eV on average, and was about as often too wide as too narrow.", "r²SCAN+U can choose the wrong magnetic order, or give one to a crystal that really has none."], "caution": "Some of these results are doubtful; see the notes after them.", "values": {"anisotropy_constant_MJ_per_m3": 0.9, "anisotropy_energy_meV_per_magnetic_atom": 0.58, "easy_axis": "b", "hard_axis": "c", "direction_is_clear_of_the_known_error": null, "orbital_moments_μB": {"spins along b": {"Mn": -0.016}, "spins along a": {"Mn": -0.001}}}, "structure": {"cell": {"a": 5.96, "b": 12.606, "c": 5.507}, "sites": [["Ba", "4c", 0, 0.1261, 0.25], ["Mn", "4c", 0, 0.4963, 0.25], ["O", "8e", 0.2836, 0, 0], ["Cl", "4c", 0, 0.735, 0.25]], "relaxed_in": "r²SCAN+U (U = 1.7 eV on Mn)", "starting_structure": "a calculated one from the Alexandria database"}, "ground_state": {"method": "r²SCAN+U", "program": "dft", "energy_above_hull_meV_per_atom": 0, "magnetic_order": "antiferromagnetic"}, "notes_on_the_results": {"notes": ["In the calculated order, spins are opposed in all of the Mn–Mn pairs at 2.76 Å. The real crystal's pattern can be another.", "These values may be far off, even in sign, since it is an insulator whose Mn has 4 of one spin's d orbitals, and none of the other's, over 80% full.", "The easiest direction comes out as b. Spins along a cost 0.58 meV per magnetic atom more, and along c, the hardest, 0.65. The barrier between the first two is K = 0.90 MJ/m³.", "In meV per magnetic atom, the energy along a less that along b is made of +0.59 from spin–orbit coupling in second variation and −0.01 from the dipolar fields between the atoms (without a sample's shape). Half the change in each element's spin–orbit energy is Ba +0.00, Mn +0.59, O −0.01, Cl +0.00. That splits what two elements cause together equally between them, and would add up to the first part if second order were exact.", "Orbital moments are means over a site's atoms, projected on orthogonalised (Löwdin) atomic orbitals, in second variation, and positive where parallel to the atom's spin.", "The dipolar part is summed over the spin density of the run without spin–orbit coupling. It leaves out each atom's field on itself, taking an atom to be all the points that lie nearest to it. With touching spheres as the atoms, it would be +0.04 meV per magnetic atom, in place of −0.01.", "In its projected form, r²SCAN sees the spin density only along the direction that is being tested, so a tilt of the spins away from that direction has no exchange field.", "The finest k-mesh has 384 points, with a smearing of 0.05 eV. The directions are compared by their free energies at that smearing. The PAW data and the cutoff, of 594 eV, are the defaults of the DFT code."]}, "run_times": {"this_property": ["r²SCAN single point (10 atoms, 48 k-points, spin-polarised): 18 s on 4 vCPUs (Intel Xeon).", "NumPy and SciPy, dipolar sum over the spin density: 8 s on 4 vCPUs (Intel Xeon).", "r²SCAN single point with force-theorem magnetic anisotropy, continued from the converged state, 2 runs (10 atoms, 48 k-points, spin-polarised): 35 s and 1.9 min (384-point k-mesh for the non-self-consistent bands) on 4 vCPUs (Intel Xeon).", "Together these used 12 vCPU-minutes."]}}